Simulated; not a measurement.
{"formula": "Sc4Hf2Sn3C3", "space_group": "C2/c", "property": "electric field gradients and quadrupole couplings", "method": {"name": "r²SCAN", "program": "dft", "known_error": "In our tests on 74 crystals, 83 quadrupole couplings of various elements lay typically 10% from the measured ones, and within 25% four times in five, though small ones can be far off."}, "notes": ["The gradients are for atoms at rest. Vzz is the tensor's principal value of largest size. A coupling is the size of eQVzz/h, for the isotope's tabulated quadrupole moment Q (Stone, IAEA, INDC(NDS)-0833, 2021). A site's number counts its element's sites in the structure's order.", "Spin–orbit coupling is left out, which can move the gradients at and beside Hf and Sn. In our tests it moved some heavy elements' by next to nothing, and Bi's in Bi₂Se₃ by over half.", "The remaining notes are on the crystal's structure and ground state.", "r²SCAN puts grey tin, the reference for Sn, about 0.1 eV per atom too far below white tin, the metal (against the real difference in Mehl et al., arXiv:2010.07168). So a metal's formation energy can be about 0.1 eV too high for each Sn atom, as our fit to measured intermetallics also finds, with a wide scatter. That changes its energy above the hull only where elemental Sn is a competing phase."], "caution": "Some of these results are doubtful; see the notes after them.", "values": {"sites": {"Sc1": {"Vzz_1e21_V_per_m2": 1.32, "asymmetry": 0.25, "Vzz_axis": "at 63° to its shortest bond (to C)", "isotope": "45Sc", "quadrupole_coupling_size_MHz": 7.03, "highest_NQR_line_MHz": 1.5}, "Sc2": {"Vzz_1e21_V_per_m2": 1.31, "asymmetry": 0.21, "Vzz_axis": "at 64° to its shortest bond (to C)", "isotope": "45Sc", "quadrupole_coupling_size_MHz": 6.97, "highest_NQR_line_MHz": 1.49}, "Hf": {"Vzz_1e21_V_per_m2": 9.36, "asymmetry": 0.07, "isotope": "177Hf", "quadrupole_coupling_size_MHz": 763, "highest_NQR_line_MHz": 163}, "Sn1": {"Vzz_1e21_V_per_m2": -34.1, "asymmetry": 0.01}, "Sn2": {"Vzz_1e21_V_per_m2": -34.4, "asymmetry": 0.02}, "C1": {"Vzz_1e21_V_per_m2": -0.8, "asymmetry": 0.54}, "C2": {"Vzz_1e21_V_per_m2": 0.6, "asymmetry": 0.31}}}, "structure": {"cell": {"a": 10.081, "b": 5.823, "c": 15.011, "beta": 103}, "sites": [["Sc", "8f", 0.1113, 0.0786, 0.0842], ["Sc", "8f", 0.2195, 0.0863, 0.4158], ["Hf", "8f", 0.059, 0.4141, 0.9197], ["Sn", "4e", 0, 0.9091, 0.25], ["Sn", "8f", 0.1621, 0.4213, 0.249], ["C", "4c", 0.25, 0.25, 0], ["C", "8f", 0.0799, 0.2604, 0.5]], "relaxed_in": "r²SCAN", "starting_structure": "a calculated one from the Open Quantum Materials Database"}, "ground_state": {"method": "r²SCAN", "program": "dft", "energy_above_hull_meV_per_atom": 30, "magnetic_order": "none"}, "notes_on_the_results": {"notes": ["At Hf, Sn1, Sn2, C1 and C2, a coarser mesh of k-points may change the gradient by up to a quarter, or by 0.04 × 10²¹ V/m² where it is small."]}, "run_times": {"this_property": ["r²SCAN single point with electric field gradients, 2 runs (24 atoms): 16 s (225 k-points) and 30 s (484 k-points) on 16 vCPUs (AMD EPYC)."]}}